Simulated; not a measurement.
{"material": "amorphous B₀.₆Y₀.₄O₁.₅ on 4H-SiC", "family": "amorphous insulators on GaN and silicon carbide", "design": {"channel": "4H-SiC", "host": "B", "guest": "Y", "share": 0.4, "nitrogen": 0}, "what": "one cell of amorphous B₀.₆Y₀.₄O₁.₅", "formula": "Y19B29O72", "method": "Quenched from the melt with the learned potential PET-MAD, which also gave the vibrations, and relaxed with its cell in r²SCAN (our DFT code). The gap with vibrations is from one snapshot, so its difference from the gap at rest is noisy. A gap is at Γ. It passes over one filled level for every 20 anions, and up to as many empty ones that are spread over fewer than ten atoms. The optical permittivity is from r²SCAN in VASP.", "check_against_measurements": {"summary": "Barriers for holes were compared with 18 photoemission values from three groups, mostly of simple oxides on GaN. A change of insulator within one group's values was 0.63 eV off, against 1.03 eV for predicting no change, but among the metal oxides alone it was hardly better than predicting no change. Barriers for electrons failed the same check (1.6 eV off, no better than no change), and oxynitrides, the interface's own dipole and the other properties are unchecked.", "properties": {"barrier for holes": {"bar": "missed, with an error in a change of 0.63 eV, where 0.5 was allowed and predicting no change gives 1.03", "least_change_taken_as_resolved": "0.65 eV"}}, "failed": {"barrier for electrons": "an error in a change of 1.63 eV, against a bar of 0.50 and 1.60 for predicting no change"}}, "known_limit": "Against 12 measured cases on GaN and SiC, ten of this method's conduction edges were within about 0.8 eV, as often high as low. MgO's was about 3 eV too low, and that of an oxide of Al and Ti 1.5 eV too high. So a change in the barrier for electrons between insulators was no better than predicting none.", "caveats": ["By our own rule, a cell is partly crystallised if its cations' strongest Bragg peak is over half a perfect crystal's. Glassy ones have 0.15 to 0.4 of it, and some lie between.", "The hybrid's gaps of these glasses can miss those of real films by about 2 eV either way. Silica's is 9.9 eV against a measured 8.9 (Afanas'ev and Stesmans, 2000), and MgO's barriers on GaN are 2.3 eV for holes and 0.1 for electrons, against a measured 1.2 and 2.8 (Supardan and colleagues, 2019)."], "quench_ps": 14.1, "partly_crystallised": false, "density_g_cm3": 3.353, "optical_permittivity_zz": 2.806, "gap_ev": {"r2scan": 4.977, "hse06": 6.11, "dielectric_dependent_pbe0": 7.912, "dielectric_dependent_pbe0_with_vibrations": 7.783}, "cations": {"B": {"anions_around": 2.966, "median_bond_angstrom": 1.37}, "Y": {"anions_around": 6.895, "median_bond_angstrom": 2.321}}, "largest_force_left_ev_angstrom": 0.054, "structure_from_learned_potential": {"lattice_angstrom": [[11.639, 0.0, 0.0], [0.0, 11.639, 0.0], [0.0, 0.0, 11.639]], "sites_fractional": [["O", 0.7778, 0.6199, 0.6589], ["O", 0.1399, 0.049, 0.7063], ["O", 0.2214, 0.8415, 0.186], ["O", 0.8629, 0.0301, 0.8426], ["O", 0.0015, 0.243, 0.0007], ["B", 0.8713, 0.9395, 0.5774], ["B", 0.806, 0.546, 0.7469], ["O", 0.4357, 0.155, 0.4956], ["O", 0.6154, 0.4132, 0.5379], ["Y", 0.8962, 0.3819, 0.893], ["O", 0.114, 0.5971, 0.5752], ["O", 0.7692, 0.9956, 0.5801], ["B", 0.3459, 0.743, 0.6431], ["O", 0.0847, 0.3624, 0.1445], ["B", 0.9781, 0.4168, 0.1457], ["O", 0.5943, 0.6576, 0.4743], ["B", 0.2377, 0.6955, 0.8322], ["O", 0.553, 0.9788, 0.6564], ["O", 0.5071, 0.7539, 0.1175], ["B", 0.4519, 0.9854, 0.9808], ["B", 0.0865, 0.0259, 0.2858], ["Y", 0.4423, 0.5565, 0.3707], ["B", 0.5807, 0.761, 0.4211], ["B", 0.4653, 0.2649, 0.7089], ["B", 0.7463, 0.8834, 0.2559], ["O", 0.0006, 0.259, 0.5661], ["O", 0.5429, 0.9295, 0.9391], ["O", 0.6276, 0.8578, 0.4595], ["B", 0.0943, 0.2671, 0.0664], ["O", 0.0672, 0.8594, 0.7061], ["Y", 0.58, 0.4366, 0.909], ["O", 0.3485, 0.3885, 0.3413], ["O", 0.9127, 0.418, 0.2438], ["Y", 0.5692, 0.1877, 0.1204], ["O", 0.9403, 0.7079, 0.8899], ["B", 0.4797, 0.6181, 0.7412], ["Y", 0.2155, 0.2663, 0.2767], ["O", 0.4519, 0.146, 0.7275], ["O", 0.8158, 0.7934, 0.2593], ["O", 0.2006, 0.0717, 0.2823], ["B", 0.9221, 0.3659, 0.3527], ["B", 0.8671, 0.7542, 0.9631], ["Y", 0.2647, 0.1722, 0.624], ["Y", 0.1944, 0.9183, 0.8482], ["O", 0.0106, 0.0641, 0.2081], ["Y", 0.7502, 0.5306, 0.4767], ["O", 0.7815, 0.9896, 0.2958], ["O", 0.919, 0.5062, 0.7491], ["O", 0.7549, 0.2574, 0.8589], ["O", 0.7826, 0.6996, 0.025], ["B", 0.1802, 0.6275, 0.4821], ["O", 0.6494, 0.1427, 0.2935], ["Y", 0.9652, 0.7764, 0.3883], ["B", 0.1302, 0.7808, 0.1781], ["Y", 0.9387, 0.0582, 0.0363], ["O", 0.2074, 0.748, 0.9279], ["O", 0.2801, 0.5642, 0.4695], ["O", 0.6804, 0.216, 0.5737], ["O", 0.8624, 0.8792, 0.9733], ["O", 0.6791, 0.529, 0.2484], ["B", 0.7341, 0.0841, 0.2375], ["B", 0.5512, 0.7987, 0.2164], ["O", 0.7583, 0.1082, 0.1257], ["Y", 0.2594, 0.8813, 0.3954], ["O", 0.4246, 0.5756, 0.1869], ["O", 0.1908, 0.596, 0.7905], ["O", 0.5292, 0.5944, 0.0057], ["O", 0.3697, 0.3223, 0.6813], ["O", 0.0365, 0.727, 0.1854], ["O", 0.0707, 0.9377, 0.3626], ["Y", 0.2686, 0.4854, 0.6588], ["O", 0.1469, 0.3339, 0.6896], ["O", 0.331, 0.8008, 0.5487], ["O", 0.6237, 0.3849, 0.1038], ["B", 0.8222, 0.9246, 0.8671], ["B", 0.6256, 0.3174, 0.5983], ["O", 0.2747, 0.0312, 0.5046], ["O", 0.1943, 0.2117, 0.0827], ["B", 0.4342, 0.3384, 0.2799], ["O", 0.5713, 0.3173, 0.7134], ["O", 0.4087, 0.6388, 0.6436], ["O", 0.7474, 0.8559, 0.8087], ["O", 0.5123, 0.7541, 0.3199], ["O", 0.15, 0.7167, 0.4111], ["B", 0.6188, 0.4375, 0.2077], ["B", 0.4808, 0.6315, 0.1054], ["O", 0.6427, 0.1067, 0.7897], ["Y", 0.2527, 0.0309, 0.0976], ["B", 0.0692, 0.2705, 0.4718], ["B", 0.6506, 0.203, 0.8621], ["B", 0.0402, 0.2918, 0.6761], ["O", 0.1829, 0.2521, 0.4693], ["O", 0.1069, 0.9899, 0.9915], ["O", 0.5607, 0.6998, 0.7668], ["Y", 0.6743, 0.808, 0.6416], ["B", 0.3803, 0.0592, 0.4572], ["O", 0.9338, 0.4769, 0.0582], ["O", 0.6359, 0.878, 0.2084], ["B", 0.5475, 0.0693, 0.7254], ["O", 0.5649, 0.2381, 0.9329], ["O", 0.7377, 0.5036, 0.8342], ["O", 0.4104, 0.2476, 0.2124], ["O", 0.9625, 0.2676, 0.7588], ["O", 0.0248, 0.3029, 0.3655], ["B", 0.0598, 0.9707, 0.6713], ["Y", 0.0144, 0.6719, 0.7239], ["O", 0.8777, 0.8252, 0.5557], ["O", 0.5408, 0.3931, 0.2917], ["O", 0.4311, 0.9844, 0.3827], ["Y", 0.8402, 0.6101, 0.1892], ["O", 0.4516, 0.044, 0.0853], ["O", 0.8811, 0.6153, 0.3746], ["Y", 0.8223, 0.1488, 0.6947], ["Y", 0.6055, 0.0573, 0.4652], ["Y", 0.6159, 0.7646, 0.9412], ["O", 0.8442, 0.3773, 0.4315], ["O", 0.4539, 0.5193, 0.7943], ["O", 0.3014, 0.7691, 0.7524], ["O", 0.9641, 0.0097, 0.6099], ["O", 0.3449, 0.987, 0.9288]]}, "structure_after_r2scan": {"lattice_angstrom": [[11.446, -0.139, 0.186], [-0.139, 11.594, 0.266], [0.186, 0.266, 11.782]], "sites_fractional": [["O", 0.7575, 0.6173, 0.6598], ["O", 0.1402, 0.0597, 0.7032], ["O", 0.2248, 0.841, 0.1806], ["O", 0.8642, 0.035, 0.8357], ["O", 0.0043, 0.248, 0.992], ["B", 0.8746, 0.9445, 0.5746], ["B", 0.7949, 0.5524, 0.7508], ["O", 0.4357, 0.1613, 0.4965], ["O", 0.5906, 0.4115, 0.5282], ["Y", 0.8892, 0.384, 0.8929], ["O", 0.1205, 0.6128, 0.5867], ["O", 0.7714, 0.001, 0.5768], ["B", 0.3558, 0.7452, 0.6362], ["O", 0.0783, 0.3582, 0.1413], ["B", 0.9736, 0.4165, 0.1428], ["O", 0.597, 0.6543, 0.4663], ["B", 0.2469, 0.701, 0.8317], ["O", 0.5513, 0.9772, 0.6628], ["O", 0.5164, 0.7499, 0.1264], ["B", 0.4584, 0.984, 0.9921], ["B", 0.0965, 0.0147, 0.2762], ["Y", 0.4495, 0.5417, 0.3811], ["B", 0.5773, 0.7629, 0.4236], ["B", 0.4546, 0.2584, 0.7184], ["B", 0.7584, 0.8837, 0.2574], ["O", 0.9828, 0.2549, 0.5617], ["O", 0.5546, 0.9315, 0.9559], ["O", 0.6225, 0.8584, 0.466], ["B", 0.0945, 0.2716, 0.0596], ["O", 0.0705, 0.8664, 0.71], ["Y", 0.5678, 0.4373, 0.9226], ["O", 0.344, 0.3739, 0.3475], ["O", 0.9118, 0.4253, 0.2447], ["Y", 0.5696, 0.1818, 0.1241], ["O", 0.9501, 0.7122, 0.9028], ["B", 0.4797, 0.6207, 0.7492], ["Y", 0.2111, 0.2606, 0.2684], ["O", 0.4426, 0.1379, 0.7305], ["O", 0.8282, 0.7942, 0.2661], ["O", 0.2106, 0.0665, 0.2761], ["B", 0.9085, 0.3623, 0.3498], ["B", 0.87, 0.757, 0.9684], ["Y", 0.2597, 0.1809, 0.6059], ["Y", 0.2145, 0.9295, 0.8346], ["O", 0.0333, 0.0416, 0.1843], ["Y", 0.7457, 0.5296, 0.4867], ["O", 0.7931, 0.9914, 0.2907], ["O", 0.9119, 0.5228, 0.7529], ["O", 0.7505, 0.2559, 0.8562], ["O", 0.7823, 0.7003, 0.0322], ["B", 0.1893, 0.6287, 0.4893], ["O", 0.6588, 0.1425, 0.2914], ["Y", 0.9727, 0.7674, 0.3983], ["B", 0.1362, 0.7725, 0.1785], ["Y", 0.9436, 0.0578, 0.0215], ["O", 0.2188, 0.757, 0.9227], ["O", 0.2847, 0.5568, 0.482], ["O", 0.6745, 0.2213, 0.5715], ["O", 0.8611, 0.8821, 0.9696], ["O", 0.6769, 0.5294, 0.2389], ["B", 0.7436, 0.0859, 0.2335], ["B", 0.5563, 0.7982, 0.2219], ["O", 0.7665, 0.1122, 0.1211], ["Y", 0.2725, 0.8836, 0.3878], ["O", 0.4196, 0.5742, 0.2027], ["O", 0.1992, 0.5973, 0.8015], ["O", 0.5175, 0.5934, 0.0152], ["O", 0.3557, 0.3152, 0.701], ["O", 0.0432, 0.7123, 0.1903], ["O", 0.0741, 0.931, 0.3592], ["Y", 0.2733, 0.4879, 0.6707], ["O", 0.1403, 0.3439, 0.6583], ["O", 0.3456, 0.7979, 0.5374], ["O", 0.6238, 0.381, 0.1051], ["B", 0.8243, 0.9268, 0.8626], ["B", 0.6105, 0.3166, 0.5932], ["O", 0.276, 0.0265, 0.5045], ["O", 0.1965, 0.2185, 0.0745], ["B", 0.432, 0.3311, 0.2829], ["O", 0.5619, 0.3143, 0.7102], ["O", 0.4193, 0.6424, 0.6472], ["O", 0.7531, 0.8549, 0.8063], ["O", 0.5059, 0.7619, 0.3259], ["O", 0.1637, 0.7125, 0.4084], ["B", 0.6192, 0.4339, 0.2064], ["B", 0.4781, 0.6299, 0.1179], ["O", 0.6354, 0.1069, 0.7919], ["Y", 0.2433, 0.0326, 0.0867], ["B", 0.0476, 0.2538, 0.4615], ["B", 0.6432, 0.2019, 0.8621], ["B", 0.0309, 0.3003, 0.6608], ["O", 0.1605, 0.2282, 0.4542], ["O", 0.111, 0.9966, 0.9668], ["O", 0.557, 0.7043, 0.7793], ["Y", 0.6748, 0.811, 0.6448], ["B", 0.3833, 0.0632, 0.459], ["O", 0.9289, 0.4736, 0.0544], ["O", 0.6477, 0.8746, 0.2114], ["B", 0.5418, 0.0665, 0.7291], ["O", 0.557, 0.2354, 0.9353], ["O", 0.728, 0.5058, 0.8424], ["O", 0.4081, 0.2476, 0.2102], ["O", 0.9557, 0.2846, 0.7506], ["O", 0.0013, 0.2849, 0.3576], ["B", 0.0613, 0.9775, 0.6714], ["Y", 0.0294, 0.6786, 0.7405], ["O", 0.8777, 0.8298, 0.5558], ["O", 0.541, 0.3851, 0.2931], ["O", 0.4416, 0.9965, 0.3846], ["Y", 0.8463, 0.6138, 0.1946], ["O", 0.4479, 0.0382, 0.095], ["O", 0.8798, 0.611, 0.3812], ["Y", 0.8188, 0.1558, 0.6903], ["Y", 0.61, 0.0618, 0.4675], ["Y", 0.6168, 0.7636, 0.9481], ["O", 0.8297, 0.3763, 0.4291], ["O", 0.4479, 0.5189, 0.8017], ["O", 0.305, 0.7743, 0.7408], ["O", 0.9683, 0.0137, 0.6064], ["O", 0.3566, 0.9876, 0.9321]]}, "run_times": ["r²SCAN and HSE06 on the channel's crystal in our DFT code (8 atoms): 8 s on 16 vCPUs (Intel Xeon).", "melt, quench and vibrations of the glass with PET-MAD, 6 runs (120 atoms): 2,183 to 2,695 s each on 4 vCPUs (AMD EPYC).", "r²SCAN relaxation of the glass in our DFT code, 6 runs (120 atoms): 312 to 987 s each on 16 vCPUs (Intel Xeon).", "levels of the glass in our DFT code, once with HSE06 and twice with dielectric-dependent PBE0, 6 runs (120 atoms): 339 to 738 s each on 16 vCPUs (Intel Xeon).", "melt and quench of the insulator on the channel with PET-MAD, 10 runs (285 atoms): 824 to 1,957 s each on 16 vCPUs (AMD EPYC, Intel Xeon).", "r²SCAN relaxation of the stack in our DFT code, 10 runs (381 atoms): 216 to 492 s each on 16 vCPUs (Intel Xeon)."]}